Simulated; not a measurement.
{"formula": "Zr2N", "space_group": "P4_2/mnm", "property": "band gap", "method": {"name": "HSE06, without phonons or spin–orbit coupling", "program": "dft", "known_error": "In our tests HSE06 closed several narrow gaps, of up to 0.3 eV, and an optical one of 0.75 eV. A zero can also be false where the real crystal has a lower symmetry."}, "notes": ["The calculation keeps the crystal's symmetry, so it could miss a gap that needs orbitals or charges to order, or atoms to pair."], "values": {"band_gap_eV": 0.0}, "structure": {"cell": {"a": 5.415, "c": 3.302}, "sites": [["Zr", "4f", 0.2964, 0.2964, 0], ["N", "2a", 0, 0, 0]], "relaxed_in": "r²SCAN", "starting_structure": "a guess, made by putting other elements into another crystal's structure, and relaxing or resizing it with learned potentials"}, "ground_state": {"method": "r²SCAN", "program": "dft", "energy_above_hull_meV_per_atom": 0, "band_gap_eV": 0.0, "magnetic_order": "none"}, "notes_on_the_results": {"notes": ["The remaining notes are on the crystal's structure and ground state.", "The crystal's relaxation began in space group Pnnm with 6 atoms in the primitive cell, and ended within 0.03 Å of the higher symmetry of space group P4_2/mnm."]}, "run_times": {"this_property": ["HSE06 single point with band energies (6 atoms, 200 k-points, bands at 11 k-points): 2.0 min on 16 vCPUs (AMD EPYC)."]}}